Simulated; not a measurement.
{"formula": "Y5Cu3", "space_group": "P4/mmm", "property": "orbital make-up of the electronic states", "method": {"name": "r²SCAN, with Löwdin's projections of the states", "program": "our DFT code", "known_error": "In our tests on 61 crystals, our DFT code and VASP agreed within 0.05 eV on a centre and 1 point on a share nine times in ten, but another choice of orbitals often changes a share by 10 to 60% of itself, and typically moves a centre by 0.1 eV, or by 0.3 for an early metal's d and 0.7 for a metal's p."}, "notes": ["Our DFT code projects the states on free atoms' orbitals, made orthogonal by Löwdin's method, and our own script averages over energy, so counts and shares are approximate.", "A shell's centre is the mean energy of the middle 80% of its filled states, over all its element's atoms, and its marks are the means around their 10% and 90% points. Its count includes its share of the bonds, so a formally empty shell has one too.", "Energies are from the Fermi level, and states are counted down to −12 eV, or −17 for Y 4d. A shell may have gaps between its marks, so its centre is a mean and needn't be a level. Weight in a distant band can pull a mark far out, and the centre too.", "Densities of states are of both spins, and are converged to about 5%, except beside narrow peaks and in dips. Those at the Fermi level are averaged over about 0.1 eV, so beside a steep edge they take in its tail.", "The rest of the states lies in shells that aren't named, such as most elements' outer s, or in no orbital, as between the atoms. Most metals' empty p shells aren't projected on, so their neighbours' counts and shares take in part of that weight.", "The d shell of Y is wide enough to take in part of the neighbours' states, so its weight in the filled states and at the Fermi level can be too high."], "values": {"filled_shells": {"Y 4d": {"electrons_per_atom": 2.2, "centre_eV": -1.6, "lower_mark_eV": -3.7, "upper_mark_eV": -0.2}, "Cu 3d": {"electrons_per_atom": 9.7, "centre_eV": -3.21, "lower_mark_eV": -3.5, "upper_mark_eV": -2.7}}, "states_at_the_fermi_level_per_eV_per_atom": 0.9, "mean_states_per_eV_per_atom_in_ranges_from_the_fermi_level": {"−1.5 to 0 eV": 0.72, "−0.3 to 0 eV": 0.74, "0 to 0.3 eV": 1.02, "0 to 1.5 eV": 1.03}, "shares_at_the_fermi_level_percent": {"Y 4d": 75, "Cu 3d": 5, "the rest": 19}, "states_at_the_fermi_level_per_eV_per_atom_of_its_element": {"Y 4d": 1.09, "Cu 3d": 0.12}}, "structure": {"cell": {"a": 3.475, "c": 16.015}, "sites": [["Y", "1a", 0, 0, 0], ["Y", "2g", 0, 0, 0.213], ["Y", "2h", 0.5, 0.5, 0.3948], ["Cu", "1b", 0, 0, 0.5], ["Cu", "2h", 0.5, 0.5, 0.1086]], "relaxed_in": "r²SCAN", "starting_structure": "a calculated one from the Alexandria database"}, "ground_state": {"method": "r²SCAN", "program": "our DFT code", "energy_above_hull_meV_per_atom": 39, "magnetic_order": "none"}, "notes_on_the_results": {"notes": ["Within 1.5 eV of the Fermi level the density of states, per eV and atom and averaged over about 0.1 eV, is highest (1.32) at +0.65 eV. It stays above half of that from −0.97 to +1.38 eV. Within 1.5 eV of the Fermi level it is lowest (0.42) at +1.45 eV."]}, "run_times": {"this_property": ["Our DFT code, r²SCAN single point with density of states (8 atoms, 300 k-points, 1,444-point k-mesh for the density of states): 13 s on 16 vCPUs (AMD EPYC)."]}}